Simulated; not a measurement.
{"material": "YGa₂ on Si(001)", "family": "metallic compounds on silicon and germanium", "design": {"semiconductor": "Si", "face": "(001)", "contact": "YGa2"}, "name": "YGa₂ on Si(001)", "semiconductor": "Si", "semiconductor_face": "(001)", "contact": "YGa2", "contact_structure": "relaxed from COD 1523117", "contact_space_group": "P6/mmm", "spin": "none, so any magnetic order is left out", "terminating_element": null, "segregated_element": null, "method": "Periodic cells of alternating semiconductor and contact, each with two interfaces and its own orientation of the contact, which takes the strain. The learned potential PET-MAD chose each cell's endings and arrangement. Our DFT code then relaxed all but the semiconductor's middle in r²SCAN (PAW, 480 eV). A barrier joins r²SCAN's Fermi level to the bulk's HSE06 band edges through the electrostatic potential in that middle, with spin–orbit coupling in the valence edge. It and the interface energy are means of the cell's two interfaces. The interface energy is against the bulk semiconductor and the strained contact, whose strain energy is the learned potential's, at the chemical potentials given, and against the pure element for any added atoms. A relaxation has settled once its forces are under 0.12 eV/Å and the next step promises under 0.03 eV, or once they are under 0.35 eV/Å and two steps have gained under 0.03 eV.", "check_against_measurements": {"summary": "This method failed its comparison with measurements on such contacts. Against published barriers of 12 compound contacts on Si and Ge, half of them sputtered nitrides and most with one reading, it was 0.30 eV off (root mean square). The difference between two contacts was 0.36 eV off, which is worse than the 0.26 eV of predicting none, and had the right sign in only 7 of 18 pairs that differ by 0.2 eV or more. Three of the nitrides, including the worst miss, had an amorphous layer at the interface, which the calculation lacks, but it fails without them too. SiGe and interface energies are unchecked. So these values are this method's, and aren't known to be a real contact's.", "properties": {}}, "notes": ["every interface is clean and at 0 K; the search lets the outer 3 to 4 Å of each crystal mix, which for a reactive metal can take up most or all of the contact, as that may be only 11 Å thick", "the search is short and can miss the lowest arrangement, and the barriers have no image lowering or band bending", "the k-mesh is shifted to leave out the zone's centre, so states at a band's very edge aren't sampled; a negative barrier means that the Fermi level lies in the band, and its size is rough", "VASP supplied the band edges' small steps from the k-mesh to the true extrema, and the spin–orbit shift"], "caution": "Some of these results are doubtful; see the notes after them.", "electron_barrier_eV": 0.18, "hole_barrier_eV": 0.94, "hse06_band_gap_eV": 1.12, "interface_energy_J_per_m2": 0.69, "values_are": "means over the cells", "cells_without_a_result": 0, "barrier_standard_error_eV": 0.24, "barrier_standard_error_is": "from the difference between a cell's two interfaces", "chemical_potentials_against_the_elements_eV": {"Si": 0.0, "Y": -1.18, "Ga": -0.59}, "cells": [{"contact_face": "(10-10)", "contact_strains_percent": [3.9, 3.0], "area_angstrom2": 74.0, "formula": "Ga32Si86Y23", "electron_barrier_eV": 0.18, "hole_barrier_eV": 0.94, "interface_energy_J_per_m2": 0.69, "rough_electron_barriers_at_the_semiconductors_upper_and_lower_faces_from_the_field_in_its_middle_eV": [-0.05, 0.42], "k_mesh": [4, 4, 1], "largest_force_eV_per_angstrom": 0.069, "relaxation_settled": true, "thickest_mixed_layer_angstrom": 2.2, "contact_atoms": 55, "contact_atoms_over_3.6_angstrom_from_the_semiconductors": 38, "structure_from_the_learned_potential": {"lattice_angstrom": [[3.846, 7.693, 0.0], [-7.693, 3.846, 0.0], [0.388, 2.538, 40.033]], "species": ["Ga", "Ga", "Ga", "Ga", "Ga", "Ga", "Ga", "Ga", "Y", "Y", "Y", "Y", "Si", "Si", "Si", "Y", "Si", "Si", "Si", "Si", "Si", "Si", "Si", "Si", "Si", "Si", "Si", "Si", "Si", "Si", "Si", "Si", "Si", "Si", "Si", "Si", "Si", "Si", "Si", "Si", "Si", "Si", "Si", "Si", "Si", "Si", "Si", "Si", "Si", "Si", "Si", "Si", "Si", "Si", "Si", "Si", "Si", "Si", "Si", "Si", "Si", "Si", "Si", "Si", "Si", "Si", "Si", "Si", "Si", "Si", "Si", "Si", "Si", "Si", "Si", "Si", "Si", "Si", "Si", "Si", "Si", "Si", "Si", "Si", "Si", "Si", "Si", "Si", "Si", "Si", "Si", "Y", "Si", "Si", "Si", "Si", "Y", "Si", "Si", "Si", "Si", "Y", "Y", "Y", "Y", "Ga", "Ga", "Ga", "Ga", "Ga", "Ga", "Ga", "Ga", "Y", "Y", "Y", "Y", "Ga", "Ga", "Ga", "Ga", "Ga", "Ga", "Ga", "Ga", "Y", "Y", "Y", "Y", "Ga", "Ga", "Ga", "Ga", "Ga", "Ga", "Ga", "Ga", "Y", "Y", "Y", "Y"], "cartesian_positions_angstrom": [[-2.38, 8.353, -16.633], [-4.388, 4.527, -16.555], [1.486, 6.365, -16.549], [-0.393, 2.547, -16.526], [-2.313, 3.693, -15.432], [-0.345, 7.667, -15.412], [-4.134, 9.503, -15.318], [-6.211, 5.524, -15.134], [-3.147, 6.469, -14.486], [0.277, 4.773, -14.309], [2.419, 8.398, -14.28], [-5.184, 2.709, -14.249], [-4.852, 8.564, -13.218], [-0.916, 7.636, -13.058], [-2.212, 3.464, -13.014], [-5.932, 5.9, -12.251], [-3.248, 7.735, -11.698], [-4.079, 3.767, -11.634], [-0.331, 3.842, -11.602], [3.287, 7.692, -11.586], [0.72, 7.697, -11.399], [-3.78, 5.783, -10.301], [-3.802, 9.62, -10.292], [0.054, 5.737, -10.227], [-3.793, 1.932, -10.169], [-0.182, 1.932, -10.154], [-5.786, 5.786, -8.929], [-1.911, 9.635, -8.874], [-1.888, 5.816, -8.868], [1.973, 5.656, -8.868], [-1.98, 1.971, -8.705], [-5.762, 3.865, -7.53], [1.927, 7.637, -7.5], [-1.94, 7.724, -7.492], [-5.758, 7.649, -7.472], [-1.918, 3.918, -7.439], [-0.002, 7.683, -6.134], [-3.861, 3.864, -6.122], [-3.844, 7.684, -6.114], [-7.685, 3.845, -6.139], [0.014, 3.851, -6.109], [0.0, 9.616, -4.76], [-3.846, 5.77, -4.76], [-3.846, 9.616, -4.76], [0.0, 1.923, -4.76], [0.0, 5.77, -4.76], [1.923, 5.77, -3.4], [-1.923, 1.923, -3.4], [-1.923, 5.77, -3.4], [-1.923, 9.616, -3.4], [-5.77, 5.77, -3.4], [1.923, 7.693, -2.04], [-1.923, 3.846, -2.04], [-1.923, 7.693, -2.04], [-5.77, 3.846, -2.04], [-5.77, 7.693, -2.04], [-3.846, 7.693, -0.68], [-7.693, 3.846, -0.68], [0.0, 3.846, -0.68], [0.0, 7.693, -0.68], [-3.846, 3.846, -0.68], [-3.846, 9.616, 0.68], [0.0, 1.923, 0.68], [0.0, 5.77, 0.68], [0.0, 9.616, 0.68], [-3.846, 5.77, 0.68], [-1.923, 5.77, 2.04], [-1.923, 9.616, 2.04], [-5.77, 5.77, 2.04], [1.923, 5.77, 2.04], [-1.923, 1.923, 2.04], [-1.923, 7.693, 3.4], [-5.77, 3.846, 3.4], [-5.77, 7.693, 3.4], [1.923, 7.693, 3.4], [-1.923, 3.846, 3.4], [0.0, 3.846, 4.76], [0.0, 7.693, 4.76], [-3.846, 3.846, 4.76], [-3.846, 7.693, 4.76], [-3.846, 11.539, 4.76], [0.019, 5.766, 6.195], [-0.034, 9.627, 6.146], [-3.836, 5.745, 6.069], [-3.843, 9.647, 6.078], [0.066, 1.91, 6.11], [-1.906, 1.758, 7.396], [-2.009, 5.858, 7.504], [2.031, 5.789, 7.537], [-2.008, 9.815, 7.542], [-5.651, 5.718, 7.543], [-0.109, 3.69, 8.536], [-2.499, 7.829, 8.718], [-4.871, 7.708, 8.744], [1.842, 7.644, 8.935], [-5.93, 3.983, 9.097], [-3.664, 2.219, 9.573], [-2.44, 4.793, 9.632], [-0.22, 0.889, 10.26], [-1.537, 6.724, 10.611], [1.738, 4.455, 10.706], [-4.692, 5.332, 11.57], [-3.073, 9.14, 11.718], [1.11, 7.143, 11.765], [-0.885, 3.437, 11.883], [-3.873, 2.286, 12.532], [-0.033, 0.396, 12.735], [-2.014, 6.178, 12.905], [1.905, 4.076, 13.018], [-5.629, 3.489, 13.878], [-1.894, 1.58, 13.983], [0.099, 5.48, 14.046], [-3.679, 7.457, 14.123], [0.939, 2.36, 15.24], [-2.88, 4.318, 15.16], [2.891, 6.282, 15.195], [-0.896, 8.21, 15.217], [-3.936, 7.003, 16.455], [-0.087, 5.107, 16.421], [-5.839, 3.206, 16.323], [-1.987, 1.274, 16.395], [1.999, 4.471, 17.551], [-1.828, 6.405, 17.556], [0.087, 0.601, 17.542], [-3.764, 2.558, 17.52], [-0.962, 3.325, 18.743], [-4.81, 5.25, 18.734], [0.958, 7.171, 18.751], [-2.888, 9.103, 18.734], [1.826, 4.105, 19.938], [-2.003, 6.034, 19.94], [-0.101, 0.261, 19.932], [-3.928, 2.202, 19.912], [0.062, 5.366, 21.101], [-3.792, 7.282, 21.074], [-1.859, 1.546, 21.084], [-5.699, 3.478, 21.03], [-2.894, 4.274, 22.28], [0.926, 2.319, 22.304], [-0.966, 8.113, 22.251], [2.853, 6.146, 22.267]]}, "structure_relaxed_in_r2scan": {"lattice_angstrom": [[3.846, 7.693, 0.0], [-7.693, 3.846, 0.0], [0.387, 2.602, 40.172]], "species": ["Ga", "Ga", "Ga", "Ga", "Ga", "Ga", "Ga", "Ga", "Y", "Y", "Y", "Y", "Si", "Si", "Si", "Y", "Si", "Si", "Si", "Si", "Si", "Si", "Si", "Si", "Si", "Si", "Si", "Si", "Si", "Si", "Si", "Si", "Si", "Si", "Si", "Si", "Si", "Si", "Si", "Si", "Si", "Si", "Si", "Si", "Si", "Si", "Si", "Si", "Si", "Si", "Si", "Si", "Si", "Si", "Si", "Si", "Si", "Si", "Si", "Si", "Si", "Si", "Si", "Si", "Si", "Si", "Si", "Si", "Si", "Si", "Si", "Si", "Si", "Si", "Si", "Si", "Si", "Si", "Si", "Si", "Si", "Si", "Si", "Si", "Si", "Si", "Si", "Si", "Si", "Si", "Si", "Y", "Si", "Si", "Si", "Si", "Y", "Si", "Si", "Si", "Si", "Y", "Y", "Y", "Y", "Ga", "Ga", "Ga", "Ga", "Ga", "Ga", "Ga", "Ga", "Y", "Y", "Y", "Y", "Ga", "Ga", "Ga", "Ga", "Ga", "Ga", "Ga", "Ga", "Y", "Y", "Y", "Y", "Ga", "Ga", "Ga", "Ga", "Ga", "Ga", "Ga", "Ga", "Y", "Y", "Y", "Y"], "cartesian_positions_angstrom": [[-2.343, 8.443, -16.636], [-4.346, 4.631, -16.557], [1.513, 6.432, -16.564], [-0.379, 2.622, -16.529], [-2.347, 3.658, -15.408], [-0.404, 7.527, -15.401], [-4.165, 9.491, -15.315], [-6.245, 5.479, -15.143], [-3.155, 6.488, -14.458], [0.279, 4.72, -14.307], [2.39, 8.4, -14.285], [-5.251, 2.714, -14.295], [-4.858, 8.568, -13.194], [-0.908, 7.815, -13.04], [-2.183, 3.476, -12.97], [-5.963, 5.865, -12.228], [-3.226, 7.711, -11.689], [-4.106, 3.716, -11.644], [-0.312, 3.864, -11.58], [3.223, 7.714, -11.567], [0.712, 7.704, -11.362], [-3.792, 5.742, -10.297], [-3.81, 9.618, -10.318], [0.046, 5.746, -10.203], [-3.805, 1.929, -10.139], [-0.186, 1.947, -10.136], [-5.789, 5.776, -8.92], [-1.935, 9.627, -8.87], [-1.897, 5.807, -8.861], [1.98, 5.656, -8.87], [-1.987, 1.982, -8.689], [-5.767, 3.858, -7.524], [1.931, 7.64, -7.508], [-1.954, 7.716, -7.491], [-5.754, 7.645, -7.476], [-1.918, 3.922, -7.421], [-0.002, 7.68, -6.144], [-3.867, 3.864, -6.115], [-3.846, 7.682, -6.107], [-7.688, 3.846, -6.137], [0.019, 3.854, -6.107], [0.0, 9.616, -4.76], [-3.846, 5.77, -4.76], [-3.846, 9.616, -4.76], [0.0, 1.923, -4.76], [0.0, 5.77, -4.76], [1.923, 5.77, -3.4], [-1.923, 1.923, -3.4], [-1.923, 5.77, -3.4], [-1.923, 9.616, -3.4], [-5.77, 5.77, -3.4], [1.923, 7.693, -2.04], [-1.923, 3.846, -2.04], [-1.923, 7.693, -2.04], [-5.77, 3.846, -2.04], [-5.77, 7.693, -2.04], [-3.846, 7.693, -0.68], [-7.693, 3.846, -0.68], [0.0, 3.846, -0.68], [0.0, 7.693, -0.68], [-3.846, 3.846, -0.68], [-3.846, 9.616, 0.68], [0.0, 1.923, 0.68], [0.0, 5.77, 0.68], [0.0, 9.616, 0.68], [-3.846, 5.77, 0.68], [-1.923, 5.77, 2.04], [-1.923, 9.616, 2.04], [-5.77, 5.77, 2.04], [1.923, 5.77, 2.04], [-1.923, 1.923, 2.04], [-1.923, 7.693, 3.4], [-5.77, 3.846, 3.4], [-5.77, 7.693, 3.4], [1.923, 7.693, 3.4], [-1.923, 3.846, 3.4], [0.0, 3.846, 4.76], [0.0, 7.693, 4.76], [-3.846, 3.846, 4.76], [-3.846, 7.693, 4.76], [-3.846, 11.539, 4.76], [0.017, 5.777, 6.175], [-0.005, 9.626, 6.146], [-3.815, 5.753, 6.078], [-3.824, 9.64, 6.071], [0.048, 1.898, 6.114], [-1.903, 1.717, 7.432], [-2.007, 5.904, 7.538], [2.037, 5.765, 7.491], [-1.996, 9.84, 7.519], [-5.65, 5.731, 7.525], [-0.107, 3.727, 8.523], [-2.51, 7.875, 8.748], [-4.878, 7.707, 8.743], [1.816, 7.554, 8.95], [-5.926, 3.998, 9.078], [-3.677, 2.172, 9.579], [-2.49, 4.749, 9.606], [-0.239, 0.842, 10.253], [-1.644, 6.661, 10.64], [1.713, 4.454, 10.686], [-4.688, 5.293, 11.576], [-3.078, 9.104, 11.715], [1.045, 7.107, 11.768], [-0.924, 3.413, 11.865], [-3.879, 2.317, 12.537], [-0.039, 0.414, 12.739], [-2.011, 6.169, 12.935], [1.891, 4.1, 13.002], [-5.706, 3.365, 13.905], [-1.948, 1.5, 13.985], [0.053, 5.388, 14.075], [-3.748, 7.363, 14.13], [0.91, 2.361, 15.259], [-2.902, 4.282, 15.225], [2.888, 6.254, 15.245], [-0.954, 8.177, 15.247], [-3.901, 7.124, 16.493], [-0.052, 5.203, 16.468], [-5.789, 3.345, 16.365], [-1.952, 1.389, 16.414], [1.925, 4.363, 17.631], [-1.907, 6.287, 17.625], [-0.001, 0.472, 17.59], [-3.87, 2.394, 17.584], [-0.987, 3.347, 18.819], [-4.828, 5.264, 18.804], [0.944, 7.198, 18.811], [-2.901, 9.114, 18.805], [1.886, 4.272, 20.045], [-1.95, 6.204, 20.042], [-0.024, 0.46, 20.01], [-3.86, 2.39, 20.005], [-0.018, 5.267, 21.221], [-3.871, 7.178, 21.2], [-1.935, 1.439, 21.193], [-5.792, 3.338, 21.15], [-2.902, 4.302, 22.422], [0.911, 2.384, 22.438], [-1.007, 8.17, 22.393], [2.858, 6.23, 22.38]]}}], "notes_on_the_results": {"notes": ["the chemical potentials given are in the middle of the range that the two crystals allow; the search could add or remove atoms at those, as if from a reservoir, and the interface energy includes what that gained; had the two crystals been their only source, with pure elements left over, the same cells would give about 1.6 J/m², or less if those elements reacted in turn", "at electron barriers under 0.11 eV the Fermi level is inside r²SCAN's own conduction band, whose electrons may hold the barrier up", "in its cell the two crystals have mixed, so the interface isn't abrupt: the barrier there is that of the mixed layer found, and not of the contact's own crystal and face, and the interface energy includes the heat of that reaction, as far as this thin cell and short search let it go"]}, "run_times": ["structure search with the learned potential PET-MAD (141 atoms): 517 s on 16 vCPUs (Intel Xeon).", "r²SCAN relaxation in our DFT code (141 atoms): 195 s on 16 vCPUs (AMD EPYC).", "r²SCAN single point in our DFT code (141 atoms): 458 s on 16 vCPUs (AMD EPYC)."]}